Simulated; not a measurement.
{"formula": "MgGaAlGe", "space_group": "Pm", "property": "plasma frequency and Fermi velocity", "method": {"name": "r²SCAN", "program": "The DFT code and BoltzTraP2 26.3.1", "known_error": "In our tests on 28 metals, its plasma frequencies missed the measured ones by 13% in the median and were mostly too high, most of all in the magnets Fe and FeSn, at 1.7 and 2.6 times the measured."}, "notes": ["BoltzTraP2 interpolated the bands from 721 irreducible k-points. The sums over the Fermi surface are at 300 K, without spin–orbit coupling. The plasma frequency is Drude's, unscreened. All electrons are taken to have one mean free path λ, which isn't calculated. Correlations that make electrons heavier are left out."], "structure": {"cell": {"a": 4.406, "b": 3.213, "c": 5.582, "beta": 110.64}, "sites": [["Mg", "1a", 0, 0, 0], ["Ga", "1a", 0.0727, 0, 0.5152], ["Al", "1b", 0.535, 0.5, 0.4231], ["Ge", "1b", 0.4625, 0.5, 0.9064]], "relaxed_in": "r²SCAN", "starting_structure": "a calculated one from the Alexandria database"}, "values": {"plasma_frequency_eV": 6.83, "rms_fermi_velocity_1e5_m_per_s": 10.9, "resistivity_times_mean_free_path_1e-16_ohm_m2": 12.3, "lowest_plasma_frequency_eV": 4.55, "highest_plasma_frequency_eV": 9.34, "resistivity_times_mean_free_path_along_best_axis_1e-16_ohm_m2": 7.44, "resistivity_times_mean_free_path_along_worst_axis_1e-16_ohm_m2": 22.6}, "ground_state": {"method": "r²SCAN", "program": "dft", "energy_above_hull_meV_per_atom": 175, "magnetic_order": "none"}, "notes_on_the_results": {"notes": ["The plasma frequency is 9.34 eV along b, 5.66 at 3° from [101] and 4.55 at 11° from [10−1], with a root mean square of 6.83. On their own k-mesh, these sums have 0.28 states per eV and atom at the Fermi level.", "The resistivity times λ is 7.44 × 10⁻¹⁶ Ω m² along b, 15.3 at 5° from [101] and 22.6 at 10° from [10−1], with a harmonic mean of 12.3."]}, "run_times": {"this_property": ["r²SCAN single point with band energies, 2 runs (4 atoms, 576 k-points): 20 s (bands at 275 k-points) and 30 s (bands at 320 k-points) on 4 vCPUs (Intel Xeon).", "r²SCAN single point with band energies (4 atoms, 576 k-points, bands at 721 k-points): 11 s on 16 vCPUs (Intel Xeon).", "BoltzTraP2, band interpolation and Boltzmann transport, 2 runs (4 atoms, 5 bands): 8 s (275 irreducible k-points) and 12 s (721 irreducible k-points) on 4 vCPUs (AMD EPYC).", "Together these used 7.6 vCPU-minutes."]}}